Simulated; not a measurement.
{"formula": "Ta4AlC3", "space_group": "P6_3/mmc", "property": "a calculation that gave no result", "of": "the optical frequencies, with the atoms that move in each", "method": {"name": "lattice dynamics at Γ, starting from the crystal as relaxed in r²SCAN-L", "program": "VASP 6.6.1", "in_general": "The harmonic frequencies at the zone centre of the primitive cell are calculated in the ground state's own method and magnetic order, for a metal or an insulator. They leave out the longitudinal shift, anharmonicity and the rest of the zone, so they can't show that a crystal is stable. Against 15 or more crystals' measurements, r²SCAN's and HSE06's highest frequency was typically 2 or 3% off, more if soft. Our DFT code gives the force constants, or VASP the forces on displaced atoms, from which our own scripts take them. The scripts impose the crystal's symmetry and the acoustic sum rule, and find the modes.", "caveats": ["Two forms have this group. This is β, with some Ta in trigonal prisms of C, and α is calculated apart."]}, "notes": ["Its times may leave out other runs that it had begun."], "structure": {"cell": {"a": 3.095, "c": 24.684}, "sites": [["Ta", "4f", "1/3", "2/3", 0.0549], ["Ta", "4f", "1/3", "2/3", 0.66], ["Al", "2c", "1/3", "2/3", 0.25], ["C", "2a", 0, 0, 0], ["C", "4e", 0, 0, 0.1107]], "relaxed_in": "r²SCAN-L", "starting_structure": "a calculated one from the Materials Project"}, "notes_on_the_results": {"notes": ["The electrons did not reach self-consistency in VASP."]}, "run_times": {"this_calculation": ["VASP, r²SCAN-L forces in one displaced cell for Γ phonons (16 atoms, 512 k-points): 35 min on 16 vCPUs (Intel Xeon).", "VASP, r²SCAN-L forces in one displaced cell for Γ phonons, with its SCF unconverged (16 atoms, 512 k-points): 40 min on 16 vCPUs (AMD EPYC).", "Together these used 20 vCPU-hours."]}}